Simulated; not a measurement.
{"formula": "Ca2PdGa6", "space_group": "C2/m", "property": "electric field gradients and quadrupole couplings", "method": {"name": "r²SCAN", "program": "our DFT code", "known_error": "In our tests on 74 crystals, 83 quadrupole couplings of various elements lay typically 10% from the measured ones, and within 25% four times in five, though small ones can be far off."}, "notes": ["The gradients are for atoms at rest. Vzz is the tensor's principal value of largest size. A coupling is the size of eQVzz/h, for the isotope's tabulated quadrupole moment Q (Stone, IAEA, INDC(NDS)-0833, 2021). A site's number counts its element's sites in the structure's order.", "The gradient at Pd is what is left of large parts that cancel. In our repeats of gradients over 0.3 × 10²¹ V/m² that passed our other checks, our DFT code's and VASP's sizes differed by over a quarter at 3 of 36 sites of Pd and 12 of 55 of Pt."], "caution": "Some of these results are doubtful; see the notes after them.", "structure": {"cell": {"a": 10.166, "b": 5.834, "c": 6.055, "beta": 106.65}, "sites": [["Ca", "4i", 0.3535, 0, 0.1505], ["Pd", "2a", 0, 0, 0], ["Ga", "4i", 0.1183, 0, 0.679], ["Ga", "8j", 0.1353, 0.275, 0.3305]], "relaxed_in": "r²SCAN", "starting_structure": "a calculated one from the Alexandria database"}, "values": {"sites": {"Ca": {"Vzz_1e21_V_per_m2": 0.52, "asymmetry": 0.88, "isotope": "43Ca", "quadrupole_coupling_size_MHz": 0.513, "highest_NQR_line_MHz": 0.101}, "Pd": {"Vzz_1e21_V_per_m2": 1.7, "asymmetry": 0.34, "isotope": "105Pd", "quadrupole_coupling_size_MHz": 27.2, "highest_NQR_line_MHz": 7.99}, "Ga1": {"Vzz_1e21_V_per_m2": -4.54, "asymmetry": 0.49, "Vzz_axis": "along c", "isotope": "69Ga", "quadrupole_coupling_size_MHz": 18.8, "highest_NQR_line_MHz": 9.75}, "Ga2": {"Vzz_1e21_V_per_m2": 4.79, "asymmetry": 0.76, "Vzz_axis": "towards a neighbouring Ga", "isotope": "69Ga", "quadrupole_coupling_size_MHz": 19.8, "highest_NQR_line_MHz": 10.8}}}, "ground_state": {"method": "r²SCAN", "program": "our DFT code", "energy_above_hull_meV_per_atom": 67, "magnetic_order": "none"}, "notes_on_the_results": {"notes": ["By Löwdin's projections, Ga1's p orbital along the axis of Vzz holds 0.78 electrons, and the two across it 0.68 each on average; Ga2's p orbital along the axis of Vzz holds 0.64 electrons, and the two across it 0.76 each on average. These counts move charge from anions to cations, so they compare only between sites with like neighbours, and to about 0.03 electron. In our tests an imbalance of under 0.2 electron followed the gradient poorly.", "At Ca and Pd, a coarser mesh of k-points may change the gradient by up to a quarter, or by 0.04 × 10²¹ V/m² where it is small.", "Where the asymmetry is near 1, Vzz's sign and axis say little."]}, "run_times": {"this_property": ["Our DFT code, r²SCAN single point with electric field gradients, 2 runs (9 atoms): 26 s (1,089 k-points) and 52 s (2,352 k-points) on 16 vCPUs (Intel Xeon).", "Our DFT code, r²SCAN single point (9 atoms, 540 k-points): 30 s on 16 vCPUs (Intel Xeon).", "Together these used 29 vCPU-minutes."]}}